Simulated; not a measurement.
{"formula": "Nb4Ir5Sb5", "space_group": "I-4", "property": "elastic stiffness", "method": {"name": "r²SCAN, from the stresses under strains of about 1% with the atoms relaxed, at 0 K", "program": "dft", "known_error": "In our tests of r²SCAN on semiconductors and insulators without moments, the bulk modulus was typically 6% from the measured one (167 crystals), and the shear modulus 4%, mostly too high (57)."}, "notes": ["The constants are the independent ones, in Voigt's notation, with x along a and y in the plane of a and b.", "The first three moduli are a polycrystal's, as Hill's means of Reuss's and Voigt's bounds, and they give the sound speeds and the Debye temperature. The hydrostatic bulk modulus is a single crystal's, in the limit of zero pressure. The minimum conductivity is Cahill's estimate of what vibrations alone would carry in the same solid fully disordered, at high temperature, and isn't the crystal's.", "An elastically stable crystal can still have unstable vibrations.", "The values leave out spin–orbit coupling."], "caution": "The crystal's structure or ground state is in some doubt; see the notes after the results.", "structure": {"cell": {"a": 9.739, "c": 6.22}, "sites": [["Nb", "8g", 0.0974, 0.1986, 0.2541], ["Ir", "2a", 0, 0, 0], ["Ir", "8g", 0.1084, 0.7144, 0.4763], ["Sb", "2c", 0, 0.5, 0.25], ["Sb", "8g", 0.0892, 0.2182, 0.7573]], "relaxed_in": "r²SCAN", "starting_structure": "a calculated one from the Open Quantum Materials Database"}, "values": {"bulk_modulus_GPa": 167, "shear_modulus_GPa": 67.2, "young_modulus_GPa": 178, "poisson_ratio": 0.32, "elastically_stable": true, "elastic_constants_GPa": {"C11": 246, "C12": 123, "C13": 129, "C33": 249, "C44": 77.1, "C66": 66.2, "C16": -9.4}, "density_g_per_cm3": 10.9, "hydrostatic_bulk_modulus_GPa": 167, "bulk_modulus_bounds_GPa": [167, 167], "shear_modulus_bounds_GPa": [66.4, 68.0], "universal_anisotropy_index": 0.12, "bulk_over_shear_modulus": 2.48, "young_moduli_along_x_y_z_GPa": [159, 159, 158], "linear_compressibilities_along_x_y_z_per_TPa": [2.05, 2.05, 1.89], "longitudinal_sound_speed_km_per_s": 4.85, "transverse_sound_speed_km_per_s": 2.48, "mean_sound_speed_km_per_s": 2.78, "debye_temperature_K": 299, "minimum_lattice_thermal_conductivity_W_per_m_K": 0.72}, "ground_state": {"method": "r²SCAN", "program": "dft", "energy_above_hull_meV_per_atom": 0, "magnetic_order": "none"}, "notes_on_the_results": {"notes": ["The remaining notes are on the crystal's structure and ground state.", "Without spin–orbit coupling, a narrow gap in r²SCAN of a compound of Sb, Te, Hg or Tl can be too wide as well as too narrow."]}, "run_times": {"this_property": ["r²SCAN relaxation in a fixed cell for the elastic constants, 5 runs (14 atoms, 180 k-points): from 13 s (1 step) to 1.7 min (5 steps) on 16 vCPUs (AMD EPYC), summing to 5.0 min."]}}